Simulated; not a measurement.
{"step": "Ti(cyclo[CCHCHCHCH])* → Ti* + cyclo[CCHCHCHCH]*", "face": "C54-TiSi₂(131)", "about": "Part of a network of reactions for the thermal atomic layer deposition of TiSi2 on itself. The slab was cut from the crystal at rev-vdW-DF2's lattice (a = 4.805, b = 8.267, c = 8.541 Å), and is 7.5 Å thick, with its lowest 50% of atoms held and Si and Ti outermost. In rev-vdW-DF2 its surface energy is 10% above that of the lowest face that was tried, (111), at chemical potentials midway between those of the film's equilibria with its two neighbouring solids. In rev-vdW-DF2's tests of this slab with Cl, CO and an adatom, a finer k-mesh than the energies' moved an energy of adsorption by up to 0.01 eV (0.8%), a wider cell (where the site was the same) by 0.008 eV (0.5%), and more held layers by 0.01 eV (0.7%), where the percentages are of those energies' mean size. By rev-vdW-DF2's static energies this ending would take up more Si even at the film's Si-poor limit, so a lone fragment here binds to a face that would probably be partly covered. The film is taken to be this form of the crystal, though it may grow in another, or be amorphous.", "method": "Plane-wave PAW DFT in our DFT code. rev-vdW-DF2 made the structures and vibrations, from starts that learned potentials proposed, and r²SCAN+rVV10, optB88-vdW and RPBE are single points on those structures. optB88-vdW is close kin to rev-vdW-DF2, so their agreement shows little, and RPBE has no dispersion, so it binds large fragments too weakly. A star marks what is adsorbed. Each fragment is alone in its cell on a clean face, where a film that grows is crowded and rough. Energies are electronic, with no zero-point energy unless they say so. The slab is Ti24Si48, with its lowest 36 atoms held, in a cell of 1.11 nm² by 25 Å, with a dipole correction. Its k-mesh is 2×2 shifted for structures and 3×3 shifted for energies, which are extrapolated from a Gaussian smearing of 0.2 eV. Each energy had a search for lower electronic states. rev-vdW-DF2's also tested for a magnet, and the other methods have spin only where it found one. Wavenumbers are with the slab held still, so by the reduced mass the stretch of a bond to one of its atoms is too low, by up to about half where that atom is much the lighter. Reactants and products are each at their lowest found, and apart, from runs that aren't among those timed here. Atoms count as bonded within 1.22 times the sum of their covalent radii plus 0.1 Å, and hollows of different stacking aren't told apart.", "search": "The learned potential PET-MAD began 32 scans, and refined the lowest, which it also tried at 24 other places. Another learned potential climbed from 32 copies of the lowest tops. DFT tried 1 of the lowest paths, and a lower one may exist. Moves between sites and conformers are taken to be faster than the step. One calculator jumped between all these structures, which is the likely cause of any warning on its trajectory's energy.", "known_errors": ["Against 15 barriers of small molecules on Ru, Rh, Ir and NiAl, derived from measurements (three are those of functionals that match molecular beams, one of them RPBE), the mean absolute error was 0.41 eV (46% of the mean size) in rev-vdW-DF2, 0.50 (55%) in r²SCAN+rVV10, 0.35 (39%) in optB88-vdW and 0.16 (18%) in RPBE. On average rev-vdW-DF2 put the 7 from the gas 0.56 eV (77%) too low, the 5 splittings on the surface 0.29 eV (31%) too low and the 3 recombinations 0.28 eV (22%) too high. In rev-vdW-DF2, 29 differences between them of over 0.2 eV (0.87 on average) were 58% off, and 86% had the right sign. So rev-vdW-DF2 missed our pass mark (0.2 eV and 25%, with differences under 50% off and 85% right in sign). RPBE met it. Trends between faces are barely tested. No measured case had a halogen, a precursor or a large ligand, or was on Mo or a silicide.", "In all 26 whole reactions that were checked against tabulated enthalpies (of metal halides, carbonyls and RuO₄), all four methods put the way from the gaseous precursor to the film too far uphill, by a mean 1.6 to 1.9 eV a molecule (47% to 57% of the mean size). Their spread doesn't show this error, and how it's shared among the steps is unknown.", "A random 162 steps were searched again on PET-MAD alone, about three times as hard and from another seed. In rev-vdW-DF2 its top was over 0.1 eV lower (about 14% of a typical barrier) in 24, and that much higher in 11. Only 10 of the lower ones were converged saddles that lead to the products, and those were at most 0.5 eV lower.", "As a test of the program alone, VASP made r²SCAN+rVV10 single points on the same structures for 1099 steps of smaller fragments without spin. Its barriers differed from our DFT code's by a mean 0.004 eV (0.6% of their mean size), and by at most 0.03."], "outcome": "The top is a saddle that was converged on DFT's forces, with a negative curvature along its mode. DFT relaxations from its two sides gave the structures before and after it. Those could stop at 0.05 eV/Å, so either may be a shelf and no true minimum. It's the highest point of a path of several stages, not all of which DFT followed.", "top_above_the_reactants_eV": {"rev-vdW-DF2": 1.86, "r²SCAN+rVV10": 1.84, "optB88-vdW": 1.77, "RPBE": 1.83, "range": "0.09 eV, 5% of their mean size (0.09 eV without RPBE)"}, "reaction_energy_eV": {"rev-vdW-DF2": 0.44, "r²SCAN+rVV10": 0.49, "optB88-vdW": 0.42, "RPBE": 0.55, "range": "0.13 eV, 27% of their mean size (0.07 eV without RPBE)", "signs": "agree"}, "rates": {"about": "By transition-state theory, at kT/h over the highest in free energy of the top and the two sides, with no tunnelling, diffusion or count of equivalent paths. Where two fragments meet, a constant is per site, and is to be multiplied by both coverages. The adsorbate's atoms vibrate harmonically on a rigid slab, with imaginary modes and those under 50 cm⁻¹ raised to that, which understates the entropy of what is loosely bound.", "°C": [200, 300, 400], "forward": {"rev-vdW-DF2_zero_point_change_to_the_top_eV": -0.05, "rev-vdW-DF2_prefactor_over_the_top_at_300_°C_per_s": "1.6e+13", "log10_rate_constant_per_s": {"rev-vdW-DF2": [-6.2, -2.8, -0.4], "r²SCAN+rVV10": [-6.0, -2.6, -0.2], "optB88-vdW": [-5.3, -2.0, 0.3], "RPBE": [-5.9, -2.5, -0.1], "range": [0.9, 0.8, 0.7], "range_without_RPBE": [0.9, 0.8, 0.7]}}, "backward": {"rev-vdW-DF2_zero_point_change_to_the_top_eV": -0.08, "rev-vdW-DF2_prefactor_over_the_top_at_300_°C_per_s": "2.7e+13", "log10_rate_constant_per_s": {"rev-vdW-DF2": [-0.9, 1.7, 3.5], "r²SCAN+rVV10": [-0.2, 2.3, 4.0], "optB88-vdW": [-0.2, 2.3, 4.0], "RPBE": [0.6, 2.9, 4.5], "range": [1.5, 1.2, 1.0], "range_without_RPBE": [0.7, 0.6, 0.5]}}}, "in_rev-vdW-DF2": {"apart": {"Ti(cyclo[CCHCHCHCH])*": "Ti to 2 Si and 3 Ti; C to 1 Si and 1 Ti; C to 1 Ti", "Ti*": "Ti to 4 Si and 1 Ti", "cyclo[CCHCHCHCH]*": "C to 1 Si and 1 Ti; C to 1 Ti (×4)"}, "along_the_path": {"before": {"eV_against_the_top_on_the_structures_mesh": -1.16, "parting_Ti1–C5_Å": 2.27, "bonded": "Ti to 3 Si and 2 Ti; C to 1 Si and 2 Ti; C to 1 Ti (×2)"}, "top": {"eV_against_the_top_on_the_structures_mesh": 0.0, "parting_Ti1–C5_Å": 3.77, "bonded": "Ti to 4 Si and 1 Ti; C to 1 Si and 2 Ti; C to 1 Ti (×2)"}, "after": {"eV_against_the_top_on_the_structures_mesh": -0.69, "parting_Ti1–C5_Å": 5.0, "bonded": "Ti to 4 Si and 1 Ti; C to 1 Si and 2 Ti; C to 1 Ti (×2)"}}, "at_the_top": {"bonds_to_the_slab_Å": {"Ti1–Si(s)": [2.36, 2.61, 2.83, 2.99], "Ti1–Ti(s)": [2.76], "C2–Si(s)": [1.87], "C2–Ti(s)": [2.54, 2.55], "C3–Ti(s)": [2.2], "C9–Ti(s)": [2.55]}, "own_bonds_Å": {"C2–C3": 1.46, "C3–C5": 1.43, "C5–C7": 1.4, "C2–C9": 1.44, "C7–C9": 1.42}, "bader_charge_e": -0.5, "bader_charges_e": {"Ti1": 0.87, "C2": -0.9, "C3": -0.28, "C5": -0.08, "C7": -0.04, "C9": -0.16}, "work_function_eV": {"clean": 4.38, "with_it": 3.97}, "d_band_centre_of_the_bonded_atoms_when_clean_eV": 1.04, "moment_of_the_cell_μB": 1.26, "largest_move_of_a_slab_atom_Å": 0.41, "wavenumbers_cm-1": "23i 75 107 142 196 200 230 258 310 576 585 630 673 738 819 840 854 992 1013 1048 1100 1138 1250 1302 1379 1411 2961 3093 3107 3126", "structure_Å": "Ti1 0.00 0.00 1.37; C2 5.19 -0.50 1.45; C3 4.32 0.50 2.05; H4 4.54 1.58 2.07; C5 3.42 -0.16 2.94; H6 2.70 0.34 3.59; C7 3.69 -1.53 2.91; H8 3.19 -2.31 3.49; C9 4.77 -1.76 2.01; H10 5.33 -2.69 1.95; Si(s) 2.12 -0.99 -0.49; Si(s) -0.55 -0.01 -0.93; Si(s) 1.06 1.97 0.03; Si(s) -2.32 -1.21 0.30; Ti(s) 0.09 -2.34 -0.09; Ti(s) 4.65 -2.03 -0.52; Ti(s) 3.69 0.92 -0.01; Si(s) 6.34 -0.10 0.03"}}, "run_times": ["a search for a fragment's poses with the learned potential PET-MAD (82 atoms): 843 s on 16 vCPUs (Intel Xeon).", "a search for a step's saddles with the learned potential PET-MAD (82 atoms): 2,083 s on 16 vCPUs (Intel Xeon).", "rev-vdW-DF2 search for a saddle and its ends in our DFT code, with the learned potential PET-MAD choosing the steps, 2 runs (82 atoms): 807 to 856 s each on 16 vCPUs (AMD EPYC).", "rev-vdW-DF2 relaxation of a slab in our DFT code (72 atoms): 31 s on 16 vCPUs (AMD EPYC).", "rev-vdW-DF2 single point on a slab in our DFT code, with a search for lower electronic states, 3 runs (72 to 82 atoms): 14 to 365 s each on 16 vCPUs (AMD EPYC).", "r²SCAN+rVV10 single point on a slab in our DFT code, with a search for lower electronic states, 2 runs (72 to 82 atoms): 104 to 568 s each on 16 vCPUs (AMD EPYC, Intel Xeon).", "optB88-vdW single point on a slab in our DFT code, with a search for lower electronic states, 2 runs (72 to 82 atoms): 31 to 504 s each on 16 vCPUs (AMD EPYC, Intel Xeon).", "RPBE single point on a slab in our DFT code, with a search for lower electronic states, 2 runs (72 to 82 atoms): 40 to 139 s each on 16 vCPUs (AMD EPYC, Intel Xeon).", "searches for saddles and their ends with a learned potential, and not DFT (82 atoms): 42 s on one shared H100.", "rev-vdW-DF2 force constants of an adsorbate by finite differences in our DFT code, 2 runs (82 atoms): 724 to 797 s each on 16 vCPUs (Intel Xeon)."]}